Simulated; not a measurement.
{"formula": "Sc2Fe2CP2", "space_group": "C2/m", "property": "magnetic ground state among collinear orders", "method": {"name": "r²SCAN", "program": "dft", "known_error": "On metals of V to Ni other than oxides and halides in our tests, it told rightly whether a magnet has a net moment or is an antiferromagnet in 82 of 96, made strong magnets' net moments 14% too large on average, and gave moments to 13 of 22 that have no magnetic order. Its competing phases and elements may have used any of our builds. Put on one zero, their energies agreed within 0.13 meV per atom in nine of ten, but about one magnetic run in fifty ended in another state."}, "notes": ["The moments are spins alone, and a site's is that within a sphere whose radius is about 0.4 of its atom's shortest bond.", "r²SCAN puts the magnetic metals Cr, Fe and Co too low in energy beside many of their compounds, so one that has been made can seem unstable, most of all where that element is among its competing phases.", "Plain r²SCAN's moments in the antiferromagnetic metals that we tested were about right where the measured ones are large, but 1 to 2 μB too high where those are about 2 μB or less. Plain r²SCAN also gives moments, small or large, to many metals that have no magnetic order."], "caution": "Some of these results are doubtful; see the notes after them.", "values": {"magnetic_order": "antiferromagnetic", "kind_of_order_is_decided_in_this_method": true, "net_moment_μB_per_formula_unit": 0.0, "site_moments_μB": {"Fe": [0.9, -0.9]}, "list_of_orders": [{"order": "the ground state's order (spins opposed in half of the Fe–Fe pairs at 2.61 Å, half at 4.95 Å, all at 4.98 Å and none at 5.85 Å)", "energy_meV_per_magnetic_atom": -7.7}, {"order": "spins opposed in half of the Fe–Fe pairs at 2.61 Å, half at 4.95 Å, all at 4.98 Å and all at 5.85 Å (0.6 μB on Fe)", "energy_meV_per_magnetic_atom": -5.3}, {"order": "spins opposed in half of the Fe–Fe pairs at 2.61 Å, half at 4.95 Å, none at 4.98 Å and all at 5.85 Å (0.6 μB on Fe)", "energy_meV_per_magnetic_atom": -3.7}, {"order": "spins opposed in half of the Fe–Fe pairs at 2.61 Å, half at 4.95 Å, none at 4.98 Å and none at 5.85 Å (0.5 μB on Fe)", "energy_meV_per_magnetic_atom": -1.8}, {"order": "no moments", "energy_meV_per_magnetic_atom": 0}]}, "structure": {"cell": {"a": 10.121, "b": 3.657, "c": 6.255, "beta": 127.63}, "sites": [["Sc", "4i", 0.4363, 0, 0.7004], ["Fe", "4i", 0.2026, 0, 0.0921], ["C", "2a", 0, 0, 0], ["P", "4i", 0.1626, 0, 0.6973]], "relaxed_in": "r²SCAN", "starting_structure": "a calculated one from the Alexandria database"}, "ground_state": {"method": "r²SCAN", "program": "dft", "energy_above_hull_meV_per_atom": 137}, "notes_on_the_results": {"notes": ["By their coarse meshes of k-points, the list's energies can be several meV off.", "Spins are opposed in half of the Fe–Fe pairs at 2.63 Å and in all at 3.52 Å. The spins form (111) layers 1.0 to 1.5 Å apart, two up and two down. DFT often gives a metal weak moments that the real one lacks, so this one's may not be real.", "This is the lowest state found from 21 collinear starts. The list's distances and energies, per Fe, are from rougher runs with fewer k-points, on the structure relaxed from parallel spins. With the two compared states relaxed and with the full k-points, this state lies 11.7 meV per Fe below the state without moments."]}}